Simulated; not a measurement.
{"formula": "CsPBr3", "space_group": "P-1", "property": "spin–orbit splittings at the band edges", "method": {"name": "r²SCAN with spin–orbit coupling", "program": "dft", "known_error": "In our tests on 11 semiconductors with no atom heavier than tellurium, r²SCAN's split-off energies were typically 5% under the measured ones (in Carrier and Wei, arXiv:cond-mat/0403409), while its gaps are usually too narrow, and its spin splittings have had only one test against measurement (Sakano et al., arXiv:1205.3005)."}, "notes": ["The bands, and so the gap, were made self-consistent with spin–orbit coupling, with no atom moved.", "The crystal has an inversion, which with time reversal keeps every level twofold, so no band's spins are split.", "Coordinates of k are in the reciprocal axes of the conventional cell.", "The remaining notes are on the crystal's structure and ground state.", "The gap of a halide in r²SCAN+rVV10 is typically 25 to 35% too narrow, by our tests."], "caution": "The crystal's structure or ground state is in some doubt; see the notes after the results.", "values": {"r²SCAN_gap_without_the_coupling_eV": 1.93, "r²SCAN_gap_with_the_coupling_eV": 1.9, "valence_top_at": "zone-boundary point k = (0.5, 0, −0.5)", "conduction_bottom_at": "zone-boundary point k = (0.5, 0, −0.5)", "valence_spin_splitting_meV": 0, "valence_spin_splitting_coefficient_α_eV_Å": 0, "conduction_spin_splitting_meV": 0, "conduction_spin_splitting_coefficient_α_eV_Å": 0}, "structure": {"cell": {"a": 6.193, "b": 6.975, "c": 8.699, "alpha": 68.42, "beta": 91.19, "gamma": 89.93}, "sites": [["Cs", "2i", 0.256, 0.1723, 0.1494], ["P", "2i", 0.1821, 0.5106, 0.4909], ["Br", "2i", 0.2283, 0.1635, 0.6096], ["Br", "2i", 0.2293, 0.6056, 0.7117], ["Br", "2i", 0.2519, 0.7235, 1.0515]], "relaxed_in": "r²SCAN+rVV10", "starting_structure": "a calculated one from the Alexandria database"}, "ground_state": {"method": "r²SCAN+rVV10", "program": "dft", "energy_above_hull_meV_per_atom": 78, "magnetic_order": "none"}, "notes_on_the_results": {"notes": ["Without the coupling, neither edge is a threefold level that lies clear of the other bands, so no split-off energy is given.", "The remaining notes are on the crystal's structure and ground state.", "The crystal's relaxation moved far from the starting structure."]}, "run_times": {"this_property": ["r²SCAN single point (10 atoms, 36 k-points): 11 s on 4 vCPUs (Intel Xeon).", "r²SCAN single point (10 atoms, 120 k-points): 13 s on 16 vCPUs (Intel Xeon).", "r²SCAN single point with band energies, 2 runs (10 atoms, 36 k-points): 10 s (bands at 48 k-points) and 15 s (bands at 114 k-points) on 16 vCPUs (Intel Xeon).", "r²SCAN single point with band energies (10 atoms, 36 k-points, bands at 15 k-points): 16 s on 4 vCPUs (Intel Xeon).", "r²SCAN+SOC single point with band energies (10 atoms, 36 k-points, with a search for the band edges over many further k-points): 17 s on 16 vCPUs (Intel Xeon).", "Together these used 16 vCPU-minutes."]}}